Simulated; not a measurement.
{"reaction": "[Ru(C₃H₄N₂)₂(H₂O)₄]³⁺ ⇌ [Ru(C₃H₄N₂)₂(OH)(H₂O)₃]²⁺ + H⁺", "what": "Loss of a proton from Ru(III) with 2 × pyrazole, at a net charge of +3", "ligand": {"name": "pyrazole", "as_a_neutral_molecule": "C₃H₄N₂", "SMILES_without_its_movable_protons,_and_with_its_donors_numbered": "c1cc[n-:1][n:2]1"}, "about": "An equilibrium in water at 25 °C and infinite dilution, of the sort that decides what wet etches, cleans and polishes dissolve and keep in solution. A complex here has one central atom, and is given in its lowest form found, with whatever number of bound waters that has. Ions and ligands are crossed to fill series, so many of these species would really precipitate, polymerise or react further, or form too slowly to be seen, and none of that is considered.", "series": ["Loss of a proton from M(III) with 2 × pyrazole, at a net charge of +3", "Loss of a proton from Ru(III) with 2 × L, at a net charge of +3", "Loss of a proton from Ru(III) with n × pyrazole, at a net charge of +3", "Loss of a proton from Ru(III) with 2 × pyrazole, at a net charge of q"], "method": {"solvent": "There are two models of the water, both inside a continuum. The fuller one gives each solute 12 explicit outer waters, beyond any that are bound to its centre. The other has no outer waters. The continuum has no hydrogen bonds, and hydrates small or highly charged ions too weakly, so without outer waters a reaction that neutralises charge is often too favourable by many powers of ten.", "structures": "The learned potential OrbMol-v2, with a cheap continuum and corrections from DFT, searched the number of bound waters, the donors, the protons' places, the shape and the conformation. The lowest forms were then relaxed in B3LYP-D4 by PySCF, in C-PCM water with SMD's radii, with def2-SVP on H to F, def2-TZVP on heavier atoms (less the main groups' f functions), and diffuse functions on N, chalcogens and halogens. They were ranked by their free energy in ωB97M-V, the main method, less 8 kJ/mol for each bound water, which is our estimate of its gain from outer waters. The lowest was given outer waters, as were any close second and any likely form with one or two more bound waters, which may last only among outer ones. The lowest of those was then taken, by that method and the potential's vibrations, or by DFT's own where those were in doubt. It's used in every method. The model with no outer waters uses the form from which that cluster was begun, which needn't be its own lowest. Except under its clusters, a species is described below as it is with no outer waters.", "outer_waters": "The learned potential searched about 250 arrangements of the outer waters on that form, and B3LYP-D4 relaxed the whole of the likeliest cluster in which the solute keeps its protons and ligands. Its vibrations are from one-sided differences of DFT's forces, less the potential's estimate of their anharmonic error. A solute X has the chemical potential of X(H₂O)₁₂, less that of (H₂O)₁₂ at a twelfth of the liquid's concentration. One minimum so stands for the liquid's many arrangements. Bound waters may come off as it relaxes, which leaves more than 12 outer ones, and those further ones are subtracted at water's own chemical potential. The solute's conformation isn't searched again among the waters, so it may keep an inner hydrogen bond that they would really open. A free ligand, or an ion with only water's ligands, usually has the mean of two or three independent searches. Any CCSD(T) value with outer waters is ωB97M-V's, plus what CCSD(T) changes in the reaction without them, in which each proton is for this counted as H₃O⁺ less H₂O. There is none if a species has another form among the waters.", "free_energies": "All methods share the terms for nuclear motion: a rigid rotor with B3LYP-D4's unscaled harmonic vibrations, from differences of its forces, with Grimme's free-rotor entropy for modes under about 100 cm⁻¹. Small imaginary wavenumbers, which waters' nearly free turns often give, count as real. The terms include the spin's multiplicity and the symmetry number, which for a complex and its clusters is that of its donors on the nearest ideal polyhedron, halved if it's chiral and its ligand isn't. A linear complex has the whole molecule's, if that is larger. Other forms, conformers and orbital degeneracy aren't counted. Solutes are at 1 mol/L, and water is the pure liquid.", "energies": "Final energies are single points by PySCF, in the def2-TZVPD basis with density fitting, in SMD's continuum of water at 25 °C, with SMD18's radii for Br and I and at least 2 Å for each metal. Elements past Kr have def2's scalar-relativistic core potentials, and there is no other relativity, no spin–orbit coupling and no counterpoise correction. The second continuum is C-PCM, with 1.2 times the van der Waals radii (1.32 Å for H, and at least 2.4 Å for metals) and no surface tensions. The values in a vacuum are on the same structures. There most ions with two or more negative charges don't bind their last electrons, which only the basis holds in. Open shells are unrestricted. Several fillings of the centre's open shell were tried where its levels lie close.", "water": "With outer waters, a water molecule's chemical potential is the step from (H₂O)₁₂ to (H₂O)₁₃, by the means of about 16 searches of each. Without them, it's that of one molecule in the continuum, at 55.34 mol/L.", "protons": "With outer waters, the proton's chemical potential is calculated, as the step from (H₂O)₁₂ to H⁺(H₂O)₁₂. Without them it isn't calculated: its hydration free energy is −1112.5 kJ/mol, which Tissandier and colleagues derived from measurements (as given by Kelly, Cramer and Truhlar, J. Phys. Chem. B 111, 408).", "properties": "Charges, spins and Wiberg's bond orders are of ωB97M-V's orbitals in SMD, in intrinsic atomic orbitals that are built on the free atoms' Hartree–Fock orbitals. The frontier levels are that calculation's too, where the lowest empty one is often a diffuse state, and the dipole is about the centre of mass.", "tests": "Of 464 species that were searched again with twice the starts, 13 came out over 14 kJ/mol lower with outer waters, which is 2.5 powers of ten in a constant, and 13 as much higher. The largest fall was 25 kJ/mol. Of 925 searches of outer waters on ions that had several, 1 ended over 25 kJ/mol above their middle one, or the lower of two. Such a stray is left out, but wouldn't be noticed in a complex with a ligand, which nearly always has only one. In 189 reactions with no outer waters, ωB97M-V/def2-QZVPPD was 2.9 kJ/mol from the main method on average (4.2% of their free energies' mean size). In 189 reactions with no outer waters, ωB97M-V by Psi4 was 0.9 kJ/mol from the main method on average (1.3% of their free energies' mean size).", "runs": "The runs below include those on rival forms, whose warnings needn't apply to the forms that are used."}, "results": [{"model": "with 12 outer waters", "equation": "[Ru(C₃H₄N₂)₂(H₂O)₄]³⁺ ⇌ [Ru(C₃H₄N₂)₂(OH)(H₂O)₃]²⁺ + H⁺", "known_error": "Against 183 pKa values of complexes and oxoacids that were measured, or follow from measured constants, ωB97M-V's values with 12 outer waters were 1.6 powers of ten off on average (26% of their mean size), with a mean error of −0.3. The other methods' average misses were: PBE0-D3(BJ) 2.2, r²SCAN-D4 2.6, CCSD(T) 2.1 (on 81). Between like-charged cases that differ only in the ion or the ligand, the 1548 changes were off by 55% of their measured mean size, and 90% of the 1221 of a power of ten or more had the right sign. Within one oxidation state, the 563 changes were off by 80% of their measured mean size, and 85% of the 362 of a power of ten or more had the right sign. The check of ωB97M-V, whose marks were 2 powers of ten, 50% and 85%, was missed. For the 15 with this case's charges, the mean error was −0.6, with a standard deviation of 1.4. For the 3 with this ion, the mean error was −2.0. Too few have this ligand to give an error for those.", "scatter": "Independent searches of one solute's outer waters scatter by about 6 kJ/mol, which here is a standard deviation of about 1.4 in the value.", "pKa": {"ωB97M-V": 0.5, "PBE0-D3(BJ)": -0.5, "r²SCAN-D4": -1.9}, "agreement": "The 3 methods differ in sign, and span 2.4. They share the structures and the model of the water, whose errors aren't in that spread."}, {"model": "with no outer waters", "equation": "[Ru(C₃H₄N₂)₂(H₂O)₄]³⁺ ⇌ [Ru(C₃H₄N₂)₂(OH)(H₂O)₃]²⁺ + H⁺", "known_error": "Against 184 pKa values of complexes and oxoacids that were measured, or follow from measured constants, ωB97M-V's values with no outer waters were 3.7 powers of ten off on average (61% of their mean size), with a mean error of −1.6. The other methods' average misses were: PBE0-D3(BJ) 3.7, r²SCAN-D4 3.6, LC-ωPBE-D3(BJ) 3.8, CCSD(T) 4.3 (on 98). Between like-charged cases that differ only in the ion or the ligand, the 1583 changes were off by 91% of their measured mean size, and 87% of the 1256 of a power of ten or more had the right sign. Within one oxidation state, the 564 changes were off by 118% of their measured mean size, and 85% of the 363 of a power of ten or more had the right sign. The check of ωB97M-V, whose marks were 2 powers of ten, 50% and 85%, was missed. For the 15 with this case's charges, the mean error was −6.8, with a standard deviation of 3.8. For the 3 with this ion, the mean error was −3.6. Too few have this ligand to give an error for those.", "pKa": {"ωB97M-V": -6.7, "PBE0-D3(BJ)": -4.4, "r²SCAN-D4": -6.2, "LC-ωPBE-D3(BJ)": -4.0}, "agreement": "The 4 methods agree in sign, and span 2.7, or 40% of ωB97M-V's value. They share the structures and the model of the water, whose errors aren't in that spread.", "in_another_continuum": {"ωB97M-V in C-PCM": -13.6}}], "free_energy's_parts_kJ_per_mol": {"ωB97M-V energy in a vacuum": 224.5, "ωB97M-V SMD solvation": 906.9, "the protons' cited hydration": -1112.5, "B3LYP-D4 nuclear motion, with spin and symmetry": -57.2, "total with no outer waters": -38.3, "ωB97M-V change to the model with outer waters": 41.4, "total with 12 outer waters": 3.1}, "species": [{"species": "[Ru(C₃H₄N₂)₂(H₂O)₄]³⁺", "spin": "doublet", "spins_tried": ["doublet"], "ωB97M-V_⟨S²⟩": 0.755, "coordination_number": 6, "shape": "octahedral", "opposite_each_other": ["H₂O and H₂O", "H₂O and ring N of C₃H₄N₂", "H₂O and ring N of C₃H₄N₂"], "bonds_to_the_centre": [{"donor": "ring N of C₃H₄N₂", "B3LYP-D4_lengths_Å": [1.995, 1.996], "ωB97M-V_bond_orders": [0.56, 0.56]}, {"donor": "H₂O", "B3LYP-D4_lengths_Å": [2.086, 2.086, 2.104, 2.105], "ωB97M-V_bond_orders": [0.32, 0.32, 0.33, 0.33]}], "ωB97M-V_charges_e": {"Ru": 1.32, "C₃H₄N₂, on average": 0.39, "H₂O, on average": 0.22}, "ωB97M-V_spin_on_the_centre": 0.88, "the_ligands'_movable_protons_are_on": {"ring N": 2}, "most_positive_proton": {"on": "O", "ωB97M-V_charge_e": 0.451, "B3LYP-D4_bond_length_Å": 0.974}, "ωB97M-V_levels_eV": {"highest filled": -9.864, "lowest empty": -2.116}, "ωB97M-V_dipole_D": 12.55, "ωB97M-V_SMD_solvation_energy_kJ_per_mol": -1716.8, "B3LYP-D4_zero_point_energy_kJ_per_mol": 663.7, "symmetry_number": 2, "searched": {"relaxations by the learned potential": 880, "constitutions ranked by DFT": 13, "forms that DFT began to relax": 16}, "B3LYP-D4_harmonic_wavenumbers_cm⁻¹": "24 38 51 84 111 142 167 172 177 191 197 205 222 231 235 264 293 302 310 350 364 384 403 437 458 472 497 590 593 625 632 640 672 677 687 743 767 786 787 829 864 903 910 916 916 946 949 972 973 1073 1074 1098 1100 1138 1152 1214 1216 1313 1315 1386 1390 1438 1447 1538 1540 1554 1558 1599 1600 1653 1656 3272 3272 3282 3282 3293 3295 3563 3567 3700 3705 3706 3711 3769 3772 3785 3788", "B3LYP-D4_atoms_Å": "Ru 0.000 0.000 0.000; C 3.242 -2.460 -0.654; C 2.363 -3.160 -1.484; C 1.158 -2.459 -1.417; N 1.297 -1.394 -0.600; N 2.571 -1.417 -0.148; H 4.284 -2.633 -0.394; H 2.574 -4.058 -2.058; H 0.209 -2.658 -1.908; C -0.834 -2.556 3.124; C -0.077 -1.655 3.876; C 0.313 -0.662 2.975; N -0.182 -0.941 1.750; N -0.873 -2.096 1.866; H -1.339 -3.481 3.396; H 0.156 -1.715 4.935; H 0.913 0.229 3.139; O -1.635 -1.117 -0.710; O 0.156 0.965 -1.843; O -1.327 1.479 0.635; O 1.629 1.143 0.687; H -2.497 -0.714 -0.500; H -0.590 0.851 -2.457; H 1.434 1.735 1.436; H -0.954 2.361 0.806; H 2.013 1.715 -0.002; H 2.899 -0.691 0.490; H -1.641 -1.257 -1.674; H -1.341 -2.496 1.052; H 0.378 1.913 -1.835; H -2.135 1.607 0.107", "its_clusters_with_outer_waters": [{"hydrogen_bonds_given_to_the_outer_waters": 10, "hydrogen_bonds_taken_from_them": 1, "ωB97M-V_charge_on_them_e": 0.81, "B3LYP-D4_bonds_to_the_centre_Å": {"ring N of C₃H₄N₂": [2.008, 2.027], "H₂O": [2.067, 2.074, 2.089, 2.105]}, "ωB97M-V_chemical_potential_less_that_with_no_outer_waters_kJ_per_mol": -84.1}], "the_first_cluster's_B3LYP-D4_atoms_Å": "Ru 0.000 0.000 0.000; C 3.742 -1.140 -1.476; C 3.018 -2.235 -1.946; C 1.703 -2.005 -1.527; N 1.638 -0.847 -0.842; N 2.887 -0.341 -0.817; H 4.793 -0.874 -1.568; H 3.394 -3.081 -2.514; H 0.808 -2.602 -1.672; C -1.274 -3.243 2.246; C 0.038 -3.221 2.724; C 0.649 -2.154 2.059; N -0.235 -1.573 1.226; N -1.396 -2.249 1.353; H -2.117 -3.888 2.481; H 0.484 -3.888 3.456; H 1.666 -1.775 2.124; O -1.134 -0.996 -1.444; O 0.194 1.629 -1.258; O -1.687 0.849 0.857; O 1.118 0.933 1.521; H -2.087 -1.131 -1.204; H -0.647 1.885 -1.747; H 0.567 1.617 1.983; H -1.485 1.629 1.433; H 1.939 1.407 1.221; H 3.086 0.579 -0.384; H -1.093 -0.656 -2.379; H -2.234 -1.969 0.819; H 0.644 2.469 -0.948; H -2.484 1.059 0.282; O -3.736 1.280 -0.713; H -3.247 1.633 -1.497; H -4.412 1.952 -0.454; O -0.650 2.721 2.457; H -0.450 3.637 2.130; H -0.900 2.802 3.389; O 1.737 6.471 3.023; H 1.976 7.355 2.702; H 1.392 6.622 3.918; O 0.037 5.113 1.407; H 0.621 5.656 1.999; H -0.690 5.697 1.141; O 1.413 3.871 -0.555; H 0.913 4.396 0.125; H 1.577 4.469 -1.300; O 3.218 2.143 0.433; H 3.962 2.488 0.949; H 2.724 2.917 0.063; O -1.004 -0.097 -3.957; H -0.062 0.190 -4.063; H -1.203 -0.703 -4.686; O 1.486 0.957 -3.740; H 2.194 0.302 -3.637; H 1.226 1.197 -2.827; O -2.005 2.090 -2.640; H -1.833 1.385 -3.302; H -2.061 2.943 -3.135; O -5.662 3.060 0.086; H -5.317 3.884 0.465; H -6.249 3.349 -0.631; O -3.552 -1.397 -0.390; H -3.862 -0.467 -0.510; H -4.197 -1.969 -0.833; O -2.189 4.466 -3.988; H -1.340 4.765 -4.352; H -2.480 5.197 -3.419"}, {"species": "[Ru(C₃H₄N₂)₂(OH)(H₂O)₃]²⁺", "spin": "doublet", "spins_tried": ["doublet"], "ωB97M-V_⟨S²⟩": 0.754, "coordination_number": 6, "shape": "octahedral", "opposite_each_other": ["H₂O and OH", "H₂O and ring N of C₃H₄N₂", "H₂O and ring N of C₃H₄N₂"], "bonds_to_the_centre": [{"donor": "ring N of C₃H₄N₂", "B3LYP-D4_lengths_Å": [2.01, 2.036], "ωB97M-V_bond_orders": [0.52, 0.47]}, {"donor": "OH", "B3LYP-D4_lengths_Å": [1.928], "ωB97M-V_bond_orders": [0.76]}, {"donor": "H₂O", "B3LYP-D4_lengths_Å": [2.117, 2.137, 2.15], "ωB97M-V_bond_orders": [0.29, 0.27, 0.26]}], "ωB97M-V_charges_e": {"Ru": 1.26, "C₃H₄N₂, on average": 0.31, "H₂O, on average": 0.19, "OH": -0.45}, "ωB97M-V_spin_on_the_centre": 0.85, "the_ligands'_movable_protons_are_on": {"ring N": 2}, "most_positive_proton": {"on": "O", "ωB97M-V_charge_e": 0.445, "B3LYP-D4_bond_length_Å": 0.973}, "ωB97M-V_levels_eV": {"highest filled": -9.255, "lowest empty": -0.966}, "ωB97M-V_dipole_D": 10.86, "ωB97M-V_SMD_solvation_energy_kJ_per_mol": -809.9, "B3LYP-D4_zero_point_energy_kJ_per_mol": 626.7, "symmetry_number": 1, "searched": {"relaxations by the learned potential": 220, "constitutions ranked by DFT": 9, "forms that DFT began to relax": 10}, "B3LYP-D4_harmonic_wavenumbers_cm⁻¹": "30 51 55 66 111 134 156 161 172 179 187 201 227 234 239 254 262 294 301 322 361 375 387 397 500 523 574 598 602 609 637 651 687 697 712 738 776 780 785 886 901 918 923 931 943 964 968 1025 1061 1063 1076 1084 1134 1143 1205 1209 1290 1299 1394 1403 1442 1452 1519 1528 1555 1564 1597 1607 1636 3267 3269 3278 3279 3286 3287 3523 3552 3720 3720 3725 3745 3792 3795 3800", "B3LYP-D4_atoms_Å": "Ru 0.000 0.000 0.000; C 1.568 2.549 2.881; C 2.795 2.252 2.298; C 2.497 1.371 1.244; N 1.176 1.153 1.197; N 0.629 1.872 2.193; H 1.297 3.185 3.720; H 3.774 2.622 2.593; H 3.162 0.885 0.533; C -0.243 -3.632 1.973; C 0.630 -3.033 2.879; C 0.851 -1.745 2.378; N 0.157 -1.575 1.238; N -0.501 -2.731 1.011; H -0.693 -4.623 1.946; H 1.049 -3.473 3.780; H 1.469 -0.942 2.771; O 1.667 -0.767 -1.096; O -0.024 1.577 -1.413; O -1.286 -1.199 -1.238; O -1.507 0.753 0.939; H 1.442 -1.334 -1.853; H 0.169 2.463 -1.061; H -0.945 -1.358 -2.135; H -2.323 0.247 0.787; H -1.095 -2.814 0.185; H 2.316 -0.121 -1.424; H -0.386 1.838 2.314; H -2.178 -0.828 -1.358; H -0.843 1.663 -1.931", "its_clusters_with_outer_waters": [{"hydrogen_bonds_given_to_the_outer_waters": 6, "hydrogen_bonds_taken_from_them": 3, "ωB97M-V_charge_on_them_e": 0.37, "B3LYP-D4_bonds_to_the_centre_Å": {"ring N of C₃H₄N₂": [2.016, 2.047], "OH": [1.972], "H₂O": [2.089, 2.096, 2.136]}, "ωB97M-V_chemical_potential_less_that_with_no_outer_waters_kJ_per_mol": -49.7}], "the_first_cluster's_B3LYP-D4_atoms_Å": "Ru 0.000 0.000 0.000; C 0.798 3.579 1.987; C 2.121 3.330 1.641; C 2.090 2.121 0.922; N 0.830 1.675 0.834; N 0.063 2.567 1.486; H 0.329 4.387 2.543; H 2.991 3.937 1.876; H 2.904 1.565 0.467; C -0.100 -2.711 3.118; C 0.563 -1.714 3.834; C 0.743 -0.666 2.922; N 0.222 -1.009 1.731; N -0.283 -2.250 1.871; H -0.445 -3.702 3.406; H 0.874 -1.746 4.875; H 1.212 0.304 3.061; O 1.840 -0.729 -0.670; O -0.215 0.948 -1.857; O -0.892 -1.772 -0.793; O -1.751 0.708 0.566; H 1.712 -1.458 -1.333; H 0.177 1.872 -1.890; H -0.338 -2.158 -1.518; H -2.457 0.113 0.271; H -0.729 -2.687 1.061; H 2.519 -0.105 -1.067; H -0.940 2.401 1.557; H -1.831 -1.662 -1.131; H -1.167 1.017 -2.158; O -4.418 -1.358 1.073; H -3.895 -0.931 1.792; H -5.316 -1.010 1.178; O 1.034 -2.481 -2.522; H 1.391 -3.350 -2.827; H 1.008 -1.872 -3.293; O -3.402 -1.408 -1.530; H -3.353 -0.500 -1.901; H -3.847 -1.333 -0.654; O 2.473 2.035 -3.913; H 1.860 2.610 -3.410; H 1.922 1.265 -4.173; O 0.825 -0.253 -4.143; H 0.145 -0.244 -4.833; H 0.393 0.136 -3.347; O 0.853 3.368 -1.987; H 0.111 3.981 -1.729; H 1.518 3.471 -1.288; O 3.675 0.824 -1.772; H 3.297 1.273 -2.573; H 4.404 0.279 -2.105; O -2.820 -0.015 2.975; H -2.235 -0.583 3.500; H -2.260 0.323 2.236; O -1.213 4.865 -1.149; H -1.634 5.417 -1.824; H -1.890 4.188 -0.903; O 2.033 -4.894 -3.356; H 2.841 -5.148 -2.883; H 1.422 -5.634 -3.208; O -2.959 2.861 -0.498; H -3.758 3.062 0.012; H -2.499 2.123 -0.014; O -2.784 1.118 -2.568; H -3.005 1.418 -3.463; H -3.049 1.846 -1.955"}], "run_times": ["a search by a learned potential (OrbMol-v2, with a cheap continuum), with single points by B3LYP-D4 in C-PCM water in PySCF, 2 runs (31 atoms): 716 to 776 s each on 16 vCPUs (AMD EPYC).", "relaxation of the likeliest forms by B3LYP-D4 in C-PCM water, in PySCF, 3 runs (30 to 31 atoms): 2,156 to 3,419 s each on 16 vCPUs (AMD EPYC).", "a search by a learned potential (OrbMol-v2, with a cheap continuum), with single points and forces by B3LYP-D4 in C-PCM water in PySCF, 3 runs (30 to 34 atoms): 777 to 868 s each on 16 vCPUs (AMD EPYC).", "a search by a learned potential (OrbMol-v2, with a cheap continuum), with single points by B3LYP-D4 in C-PCM water in PySCF (3 atoms): 18 s on 8 vCPUs (AMD EPYC).", "relaxation of the likeliest forms by B3LYP-D4 in C-PCM water, in PySCF (3 atoms): 17 s on 4 vCPUs (AMD EPYC).", "vibrations by B3LYP-D4 in C-PCM water, in PySCF (3 atoms): 5 s on 4 vCPUs (AMD EPYC).", "def2-TZVPD single points in PySCF, in four functionals in SMD water, and in ωB97M-V also in C-PCM and a vacuum (3 atoms): 11 s on 4 vCPUs (AMD EPYC).", "def2-TZVPD single points in PySCF, in four functionals in SMD water, and in ωB97M-V also in C-PCM and a vacuum, 7 runs (30 to 31 atoms): 1,090 to 1,716 s each on 8 vCPUs (AMD EPYC, Intel Xeon).", "vibrations by B3LYP-D4 in C-PCM water, in PySCF, 2 runs (30 to 31 atoms): 1,085 to 1,307 s each on 32 vCPUs (AMD EPYC, Intel Xeon).", "a search of outer waters by a learned potential (OrbMol-v2, with a cheap continuum), 2 runs (66 to 67 atoms): 1,659 to 1,739 s each on 32 vCPUs (AMD EPYC).", "relaxation with outer waters by B3LYP-D4 in C-PCM water, in PySCF, 2 runs (66 to 67 atoms): 1,742 to 2,222 s each on 32 vCPUs (AMD EPYC).", "vibrations with outer waters by B3LYP-D4 in C-PCM water, in PySCF, 12 runs (66 to 67 atoms): 2,916 to 6,223 s each on 32 vCPUs (AMD EPYC, Intel Xeon).", "def2-TZVPD single points in PySCF, in three functionals in SMD water, 2 runs (66 to 67 atoms): 1,706 to 2,313 s each on 32 vCPUs (AMD EPYC, Intel Xeon)."]}